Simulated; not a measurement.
{"film": "amorphous In–Ga–Zn oxide (In:Ga:Zn = 3:1:2)", "defect": "an oxygen vacancy", "method": "Plane-wave PAW DFT in VASP 6.6.1, with the potentials In_d, Ga_d_GW, Zn, O and H, at 450 eV, in a periodic amorphous cell of about 72 metal atoms, made self-consistent at the one k-point (¼, ¼, ¼). Each run begins with a rough one in PBEsol, which in a charged cell gives a BRMIX warning, as it starts from neutral atoms. Every run is a single point at a structure that r²SCAN relaxed in our DFT code, in a cell that a learned potential had quenched. A defect's structure is a minimum from a search about one site. It needn't be the lowest there, nor its charge the stable one. The cell has one defect for about 100 O, and a uniform background cancels any charge. Its O are matched to the perfect film's by the least movement, which also names any vacant site, and a distance from the defect is from the nearest of that site and its H. The O K edge is the absorption of X-rays by one O's 1s electron, in the dipole approximation, as the mean of three polarisations. The cell is made self-consistent, without spin, with a whole 1s electron or half of one taken from that O and from the cell, in the meta-GGA r²SCAN or LAK. With that density held, the empty levels are found at four special k-points. A line's energy is its level, plus the cost in total energy of the whole hole in the same functional, plus one constant for each method, which puts crystalline ZnO's highest peak at 537.6 eV, the median of seven published spectra, which span 1.1 eV. Lines are Gaussians, 1 eV wide at half height, and there are no vibrations or excitations of a second electron. Everything is for 528 to 548 eV. The edge is where the cross-section first reaches 0.25 Mb, the mean energy is weighted by it, and a peak is a maximum that stands out by 3% of the highest. An initial-state shift is the depth of r²SCAN's 1s level with no hole, less the mean in the perfect cell. For that, the levels of the half of the atoms that lie furthest from the defect are aligned with the perfect cell's. The O is the hydroxyl's, or at a vacancy the one within 4 Å whose level the vacancy changes most, up or down. It's compared with the O at the same site of the perfect film. A film's spectrum would be the mean over all its O. The initial-state shifts aren't corrected for the charged defect's periodic images or background. In, Ga and Zn count as bonded to O within 2.65, 2.35 and 2.5 Å, and to H within 2.45, 2.2 and 2.25, and H to O within 1.3.", "film's_making": "The film is modelled by 7 cubic, periodic and stoichiometric cells of 168 atoms, with no surface and no hydrogen of their own. A learned potential cooled each from a melt, at 10 K/ps from 1,900 to 700 K, at no pressure. 1 more of this film's cells was dropped for beginning to crystallise. r²SCAN relaxed the cells to zero pressure, though a cube keeps a shear stress of about 1 GPa, and aged them: it put a vacancy (neutral, and +2) or a proton at each O, or a hydride beside each metal atom, relaxed, undid that and relaxed again, and kept any form that was over 0.04 eV lower with no O–O or metal–metal bond. A wider search can still find lower ones. A sputtered or ALD film isn't made so, and its structure may differ.", "known_errors": "At three sites in r²SCAN with a whole hole, a 3×3×3 mesh in place of the four k-points changed the cross-section by 1% on average, and moved the edge and peaks by at most 0.1 eV, though a faint peak can come or go. No larger cell was tried, and no second code has repeated a spectrum.", "lab_check": "Six measured peaks of crystalline β-Ga₂O₃, In₂O₃ and Mg(OH)₂ were compared with our nearest ones. On the scale that we had fixed beforehand, from the highest peaks of ZnO and MgO, r²SCAN's with a whole hole were 1.0 eV off on average, or 30% of the peaks' spacing, which misses our bar of 15%. That matched different peaks of MgO, so after seeing the spectra we set the scale here on ZnO alone. On it the miss is 0.5 eV (15%) with a whole hole in either functional, which is no fresh test. Half a hole does as well on the oxides, but gives no separate first peak in the hydroxide. The heights weren't checked, and we found no measured spectrum of a film like these or of a defect.", "series": "O K edges: oxygen vacancies in amorphous In–Ga–Zn oxide (In:Ga:Zn = 3:1:2)", "cell": {"name": "cell 3, site 135", "atoms_with_no_defect": "In36 Ga12 Zn24 O96", "side_Å": 13.04, "film's_density_g/cm³": 6.19}, "charge": "+2", "metals_about_the_vacant_site_in_the_perfect_film": "In2Ga", "atoms_within_4_Å_of_the_defect_or_described_below,_by_their_numbers_in_this_cell,_xyz_in_Å": "the vacant site: 0.00 0.00 0.00; O 124: 0.09 1.93 -0.77; In 14: 0.89 1.81 1.12; In 12: -1.54 0.93 -1.58; O 142: -2.42 0.52 0.34; Ga 45: 0.78 -2.45 0.31; O 123: 2.28 -1.40 0.00; O 135: -0.25 -2.81 -1.14; O 102: 0.34 -2.22 2.05; O 106: 1.84 0.38 2.40; O 79: -1.91 -0.93 -2.36; Zn 70: 0.40 -0.79 3.33; Ga 40: -2.07 -2.43 -1.31; Ga 36: 3.15 -0.67 1.47; Zn 65: -2.64 0.59 2.30; O 131: -1.05 0.56 3.45; O 139: 2.40 2.98 0.22; O 136: -0.09 3.32 2.13", "O": "atom 124", "is": "the most changed O within 4 Å", "neighbours_(and_how_many_O_each_metal_has)": "In at 2.06 Å (4 O), In at 2.07 Å (5 O), In at 2.17 Å (5 O)", "from_the_defect_Å": 2.08, "in_the_perfect_film": "In at 2.11 Å (6 O), In at 2.17 Å (6 O), In at 2.19 Å (5 O), Zn at 2.23 Å (5 O)", "moved_from_there_Å": 0.77, "initial-state_shift_in_r²SCAN_eV": 0.28, "of_which_the_change_from_the_perfect_film_eV": 0.78, "absorption_in_the_perfect_film": {"cross-section_in_Mb_at_every_0.5_eV_from_528_eV": {"r²SCAN, whole hole": "0.00 0.00 0.00 0.00 0.02 0.06 0.16 0.32 0.49 0.63 0.81 0.84 0.70 0.59 0.61 0.72 0.74 0.68 0.69 0.80 0.79 0.69 0.67 0.71 0.77 0.83 0.72 0.52 0.37 0.30 0.26 0.22 0.21 0.22 0.24 0.25 0.28 0.31 0.33 0.35 0.34", "r²SCAN, half a hole": "0.00 0.00 0.00 0.02 0.05 0.13 0.24 0.35 0.45 0.64 0.88 0.87 0.69 0.63 0.71 0.80 0.78 0.71 0.80 0.92 0.90 0.84 0.83 0.88 1.01 1.08 0.96 0.71 0.52 0.40 0.32 0.27 0.27 0.28 0.28 0.31 0.33 0.35 0.37 0.37 0.36", "LAK, whole hole": "0.00 0.00 0.00 0.01 0.03 0.08 0.18 0.34 0.48 0.63 0.79 0.80 0.67 0.60 0.64 0.71 0.69 0.62 0.64 0.75 0.73 0.68 0.68 0.69 0.73 0.79 0.69 0.51 0.37 0.30 0.26 0.22 0.20 0.22 0.24 0.26 0.30 0.32 0.33 0.34 0.33"}, "peaks_in_eV_(and_Mb)": {"r²SCAN, whole hole": "533.3 (0.86), 535.8 (0.75), 537.7 (0.81), 540.4 (0.83)", "r²SCAN, half a hole": "533.2 (0.92), 535.7 (0.81), 537.7 (0.93), 540.4 (1.08)", "LAK, whole hole": "533.3 (0.82), 535.6 (0.72), 537.7 (0.76), 540.5 (0.79)"}, "edge_eV": {"r²SCAN, whole hole": 531.3, "r²SCAN, half a hole": 531.04, "LAK, whole hole": 531.24}, "mean_energy_eV": {"r²SCAN, whole hole": 538.23, "r²SCAN, half a hole": 538.41, "LAK, whole hole": 538.23}}, "absorption_with_the_defect": {"cross-section_in_Mb_at_every_0.5_eV_from_528_eV": {"r²SCAN, whole hole": "0.00 0.00 0.00 0.01 0.10 0.24 0.29 0.38 0.58 0.74 0.81 0.87 0.75 0.61 0.62 0.66 0.68 0.67 0.57 0.53 0.51 0.48 0.49 0.51 0.51 0.50 0.50 0.49 0.47 0.43 0.37 0.32 0.32 0.32 0.31 0.35 0.39 0.41 0.44 0.46 0.49", "r²SCAN, half a hole": "0.00 0.00 0.00 0.03 0.14 0.29 0.37 0.46 0.58 0.70 0.89 0.98 0.84 0.71 0.76 0.81 0.85 0.79 0.69 0.67 0.64 0.61 0.59 0.60 0.61 0.62 0.62 0.59 0.56 0.51 0.45 0.42 0.39 0.35 0.37 0.40 0.41 0.44 0.47 0.51 0.54", "LAK, whole hole": "0.00 0.00 0.00 0.03 0.16 0.25 0.26 0.41 0.63 0.75 0.81 0.83 0.71 0.61 0.63 0.64 0.65 0.62 0.53 0.51 0.50 0.48 0.48 0.49 0.49 0.49 0.49 0.46 0.43 0.41 0.37 0.33 0.32 0.32 0.31 0.35 0.38 0.40 0.44 0.46 0.48"}, "peaks_in_eV_(and_Mb)": {"r²SCAN, whole hole": "533.4 (0.87), 536.2 (0.69), 539.7 (0.52)", "r²SCAN, half a hole": "533.4 (0.99), 536.0 (0.85), 540.7 (0.62)", "LAK, whole hole": "533.3 (0.84), 536.1 (0.65)"}, "edge_eV": {"r²SCAN, whole hole": 530.54, "r²SCAN, half a hole": 530.36, "LAK, whole hole": 530.4}, "mean_energy_eV": {"r²SCAN, whole hole": 538.35, "r²SCAN, half a hole": 538.35, "LAK, whole hole": 538.28}}, "change_from_the_perfect_film_eV": {"edge": {"r²SCAN, whole hole": -0.76, "r²SCAN, half a hole": -0.68, "LAK, whole hole": -0.84}, "mean energy": {"r²SCAN, whole hole": 0.12, "r²SCAN, half a hole": -0.05, "LAK, whole hole": 0.05}}, "run_times": ["r²SCAN ground state, with core levels and field gradients, in VASP, 2 runs (167 to 168 atoms): 530 to 941 s each on 16 vCPUs (Intel Xeon).", "r²SCAN single point with a core hole, and its absorption at that density, in VASP, 2 runs (167 to 168 atoms): 1,362 to 2,884 s each on 16 vCPUs (AMD EPYC, Intel Xeon).", "r²SCAN single point with half a core hole, and its absorption at that density, in VASP, 2 runs (167 to 168 atoms): 2,300 s each on 16 vCPUs (AMD EPYC, Intel Xeon).", "LAK single point with a core hole, and its absorption at that density, in VASP, 2 runs (167 to 168 atoms): 2,248 to 2,558 s each on 16 vCPUs (AMD EPYC).", "LAK ground state, with core levels and field gradients, in VASP, 2 runs (167 to 168 atoms): 843 to 1,186 s each on 16 vCPUs (AMD EPYC, Intel Xeon)."]}